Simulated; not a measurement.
{"formula": "Ca3Au6Zn5", "space_group": "Pmmn", "property": "plasma frequency and Fermi velocity", "method": {"name": "r²SCAN", "program": "The DFT code and BoltzTraP2 26.3.1", "known_error": "In our tests on 28 metals, its plasma frequencies missed the measured ones by 13% in the median and were mostly too high, most of all in the magnets Fe and FeSn, at 1.7 and 2.6 times the measured."}, "notes": ["BoltzTraP2 interpolated the bands from 3318 irreducible k-points. The sums over the Fermi surface are at 300 K, without spin–orbit coupling. The plasma frequency is Drude's, unscreened. All electrons are taken to have one mean free path λ, which isn't calculated. Correlations that make electrons heavier are left out."], "structure": {"origin_choice": 2, "cell": {"a": 4.454, "b": 13.365, "c": 9.098}, "sites": [["Ca", "2a", 0.25, 0.25, 0.2451], ["Ca", "4e", 0.25, 0.551, 0.2492], ["Au", "2b", 0.25, 0.75, 0.0529], ["Au", "2b", 0.25, 0.75, 0.4295], ["Au", "4e", 0.25, 0.1163, 0.9669], ["Au", "4e", 0.25, 0.5788, 0.6162], ["Zn", "2a", 0.25, 0.25, 0.7474], ["Zn", "4e", 0.25, 0.1179, 0.5327], ["Zn", "4e", 0.25, 0.578, 0.898]], "relaxed_in": "r²SCAN", "starting_structure": "a calculated one from the Alexandria database"}, "values": {"plasma_frequency_eV": 4.33, "rms_fermi_velocity_1e5_m_per_s": 6.1, "resistivity_times_mean_free_path_1e-16_ohm_m2": 17.3, "lowest_plasma_frequency_eV": 3.16, "highest_plasma_frequency_eV": 5.38, "resistivity_times_mean_free_path_along_best_axis_1e-16_ohm_m2": 11.7, "resistivity_times_mean_free_path_along_worst_axis_1e-16_ohm_m2": 29.7}, "ground_state": {"method": "r²SCAN", "program": "dft", "energy_above_hull_meV_per_atom": 18, "magnetic_order": "none"}, "notes_on_the_results": {"notes": ["The plasma frequency is 5.38 eV along a, 4.15 along b and 3.16 along c, with a root mean square of 4.33. On their own k-mesh, these sums have 0.37 states per eV and atom at the Fermi level.", "The resistivity times λ is 11.7 × 10⁻¹⁶ Ω m² along a, 18.3 along b and 29.7 along c, with a harmonic mean of 17.3."]}, "run_times": {"this_property": ["r²SCAN single point with band energies, 19 runs (28 atoms, 84 k-points): from 41 s (bands at 36 k-points) to 4.5 min (bands at 320 k-points) on 16 vCPUs, summing to 44 min.", "BoltzTraP2, band interpolation and Boltzmann transport, 5 runs (28 atoms): from 3 s (13 bands, 36 irreducible k-points) to 14 s (15 bands, 1,245 irreducible k-points) on 4 vCPUs (AMD EPYC), summing to 31 s.", "BoltzTraP2, band interpolation and Boltzmann transport (28 atoms, 15 bands, 3,318 irreducible k-points): 43 s on 32 vCPUs (AMD EPYC).", "Together these used 12 vCPU-hours."]}}